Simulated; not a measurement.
{"formula": "LiBrF4", "space_group": "C2/c", "property": "band gap", "method": {"name": "HSE06, without phonons or spin–orbit coupling, but for the values that name the coupling", "program": "dft"}, "notes": ["Coordinates of k are in the reciprocal axes of the conventional cell."], "caution": "The crystal's structure or ground state is in some doubt; see the notes after the results.", "structure": {"cell": {"a": 10.55, "b": 7.359, "c": 4.811, "beta": 115.98}, "sites": [["Li", "4e", 0, 0.13, 0.25], ["Br", "4c", 0.25, 0.25, 0], ["F", "8f", 0.1182, 0.0876, 0.697], ["F", "8f", 0.12, 0.3011, 0.1668]], "relaxed_in": "r²SCAN", "starting_structure": "a guess, made by putting other elements into another crystal's structure, and relaxing or resizing it with learned potentials"}, "values": {"band_gap_eV": 4.89, "gap_type": "direct", "valence_top_at": "zone-boundary point k = (1, 0, 0)", "conduction_bottom_at": "zone-boundary point k = (1, 0, 0)", "least_direct_gap_eV": 4.89, "band_gap_with_spin_orbit_eV": 4.87}, "ground_state": {"method": "r²SCAN", "program": "dft", "energy_above_hull_meV_per_atom": 0, "band_gap_eV": 3.56, "magnetic_order": "none"}, "notes_on_the_results": {"notes": ["The gap with spin–orbit coupling is HSE06's, less the 0.02 eV that the coupling takes from the gap in r²SCAN on this structure.", "The remaining notes are on the crystal's structure and ground state.", "Learned potentials relaxed some other structures of this formula and put them higher, and DFT didn't calculate them, so one may still be lower."], "on_the_method": {"known_error": "In our tests on ten ionic halides to which it gave 4 to 6 eV, HSE06 was 1.1 to 2.6 eV narrower than the measured band gap."}}, "run_times": {"this_property": ["HSE06 single point with band energies (12 atoms, 36 k-points, bands at 4 k-points): 7 s on 16 vCPUs (Intel Xeon).", "r²SCAN+SOC single point with band energies (12 atoms, 72 k-points, with a search for the band edges over many further k-points): 7 s on 16 vCPUs (AMD EPYC).", "Together these used 3.7 vCPU-minutes.", "Of these, the runs added for a study of the band edges with spin–orbit coupling (methods run: r²SCAN+SOC) used 1.9 vCPU-minutes.", "A calculation may also rest on runs that weren't added for it."]}}